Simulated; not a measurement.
{"formula": "Cu3Sb2", "space_group": "Ibam", "property": "Bader charges", "method": {"name": "r²SCAN, with Bader's analysis of the density", "program": "our DFT code", "known_error": "In our tests on over 100 crystals, our DFT code's and VASP's mean charges of an element differed by 0.01 e in the median, and by about 0.3 e at most, in perchlorates, where our DFT code's match a calculation with all the electrons."}, "notes": ["Sites are numbered by element in the order of the structure's list, and are given only where an element's atoms differ by 0.05 e or more.", "A Bader charge is not an oxidation state: in a salt it's usually smaller, and in an alloy it also counts how the atoms share the space.", "Our own script averages the atoms' charges, and gives any maximum of the density on a bond between two like atoms of a non-metal or metalloid to those atoms.", "Electrons between the atoms, as in an electride, count as an atom's unless the density has a maximum there.", "The values leave out spin–orbit coupling."], "structure": {"cell": {"a": 6.044, "b": 10.833, "c": 5.465}, "sites": [["Cu", "4a", 0, 0, 0.25], ["Cu", "8j", 0.2142, 0.3826, 0], ["Sb", "8j", 0.2165, 0.6394, 0]], "relaxed_in": "r²SCAN", "starting_structure": "a calculated one from the Alexandria database"}, "values": {"mean_charges_e": {"Cu": -0.02, "Sb": 0.03}, "charges_of_unlike_sites_e": {"Cu1": -0.06, "Cu2": 0.0}, "mean_basin_volumes_Å3": {"Cu": 13.7, "Sb": 24.2}}, "ground_state": {"method": "r²SCAN", "program": "our DFT code", "energy_above_hull_meV_per_atom": 87, "magnetic_order": "none"}, "notes_on_the_results": {"notes": ["The remaining notes are on the crystal's structure and ground state.", "The crystal's relaxation began in space group C2/c with 10 atoms in the primitive cell, and ended within 0.03 Å of the higher symmetry of space group Ibam."]}, "run_times": {"this_property": ["Our DFT code, r²SCAN single point with Bader charges (10 atoms, 480 k-points): 27 s on 16 vCPUs (Intel Xeon)."]}}